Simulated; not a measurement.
{"series": "on β-Si₃N₄(0001) with 6.0 NH₂ and 6.0 NH per nm²: a precursor of V binds at N–H and loses Cl as HCl", "what_changes": "the rest of the precursor", "about": "These values are gathered from the members' own records, and the series may have further members that aren't given here. A pair of members is compared in the methods that have both. The methods disagree on it if two put it in opposite orders, each by more than any stated margin, and it's otherwise too close to tell if one is within that margin. Signs are counted likewise. A percentage is null where the mean size is within the margin. Agreement between methods doesn't show that they're right.", "quantities": [{"quantity": "the barrier from the lowest earlier minimum on the surface to the saddle, in eV", "methods_and_checks": ["Plane-wave PAW DFT on slabs in the DFT code, with no zero-point terms. A learned potential proposed the structures, r²SCAN+rVV10 converged them, and any other method is a single point on those. This sort of step missed our check against measurements. Against 4 measured apparent activation energies, of silanes with silica's OH and of water with Al–CH₃, with zero-point terms added, r²SCAN+rVV10 was off by 0.27 eV on average (31% of their mean size), and too low in 2. On the same structures the error was 0.26 eV (30%) in HSE06-D3(BJ), 0.28 eV (33%) in rev-vdW-DF2, 0.48 eV (56%) in RPBE. Of 5 differences over 0.3 eV between those cases, r²SCAN+rVV10 had the right sign in 3, and was off by 0.45 eV (55%) on average. One reference was measured in supercritical CO₂, and one is our slope through two measured rates. No barrier of a metal precursor, or on a nitride, was checked. As a rough test of energies, one molecule's ligand exchanges in r²SCAN+rVV10 released this share of a whole cycle's measured heat, which includes the film's condensation: 72% for Al₂O₃. RPBE has no dispersion term, so can put a state that dispersion binds, as it does a large adsorbed molecule, far too high. The methods' agreement is therefore also counted without it. A value “on a cluster” is a hybrid's on the slab, corrected to the named method on a cluster that is cut from it, and so isn't independent of that hybrid's."], "members": [{"member": "VCl₄", "note": "Its own record lists a doubt. A deeper minimum, in which a bond had already parted, isn't counted.", "r²SCAN+rVV10": 1.02, "CCSD(T) on a cluster": 1.1, "HSE06-D3(BJ)": 1.03, "rev-vdW-DF2": 0.95, "RPBE": 1.06, "ωB97M-V on a cluster": 1.11}, {"member": "VOCl₃", "r²SCAN+rVV10": 0.48, "HSE06-D3(BJ)": 0.48, "rev-vdW-DF2": 0.47, "RPBE": 0.59, "ωB97M-V on a cluster": 0.59}], "agreement": {"margin": 0.03, "all methods but CCSD(T) on a cluster and RPBE and ωB97M-V on a cluster": {"on_each_member's_sign": {"agree": 2, "disagree": 0}, "on_each_pair's_order": {"agree": 1, "disagree": 0}}, "all methods": {"on_each_member's_sign": {"agree": 2, "disagree": 0}, "on_each_pair's_order": {"agree": 1, "disagree": 0}}, "HSE06-D3(BJ) against r²SCAN+rVV10": {"on_each_member's_sign": {"agree": 2, "disagree": 0}, "on_each_pair's_order": {"agree": 1, "disagree": 0}, "mean_difference": 0.005, "mean_absolute_difference_as_percent_of_the_mean_size": 0.7, "mean_absolute_difference_in_changes_between_members_as_percent_of_their_mean_size": 1.9}, "rev-vdW-DF2 against r²SCAN+rVV10": {"on_each_member's_sign": {"agree": 2, "disagree": 0}, "on_each_pair's_order": {"agree": 1, "disagree": 0}, "mean_difference": -0.04, "mean_absolute_difference_as_percent_of_the_mean_size": 5.3, "mean_absolute_difference_in_changes_between_members_as_percent_of_their_mean_size": 11.1}, "RPBE against r²SCAN+rVV10": {"on_each_member's_sign": {"agree": 2, "disagree": 0}, "on_each_pair's_order": {"agree": 1, "disagree": 0}, "mean_difference": 0.075, "mean_absolute_difference_as_percent_of_the_mean_size": 10.0, "mean_absolute_difference_in_changes_between_members_as_percent_of_their_mean_size": 13.0}, "ωB97M-V on a cluster against r²SCAN+rVV10": {"on_each_member's_sign": {"agree": 2, "disagree": 0}, "on_each_pair's_order": {"agree": 1, "disagree": 0}, "mean_difference": 0.1, "mean_absolute_difference_as_percent_of_the_mean_size": 13.3, "mean_absolute_difference_in_changes_between_members_as_percent_of_their_mean_size": 3.7}}}, {"quantity": "the largest rise on the whole way from the reactants to the products, any desorption included, in eV", "methods_and_checks": ["Plane-wave PAW DFT on slabs in the DFT code, with no zero-point terms. A learned potential proposed the structures, r²SCAN+rVV10 converged them, and any other method is a single point on those. This sort of step missed our check against measurements. Against 4 measured apparent activation energies, of silanes with silica's OH and of water with Al–CH₃, with zero-point terms added, r²SCAN+rVV10 was off by 0.27 eV on average (31% of their mean size), and too low in 2. On the same structures the error was 0.26 eV (30%) in HSE06-D3(BJ), 0.28 eV (33%) in rev-vdW-DF2, 0.48 eV (56%) in RPBE. Of 5 differences over 0.3 eV between those cases, r²SCAN+rVV10 had the right sign in 3, and was off by 0.45 eV (55%) on average. One reference was measured in supercritical CO₂, and one is our slope through two measured rates. No barrier of a metal precursor, or on a nitride, was checked. As a rough test of energies, one molecule's ligand exchanges in r²SCAN+rVV10 released this share of a whole cycle's measured heat, which includes the film's condensation: 72% for Al₂O₃. RPBE has no dispersion term, so can put a state that dispersion binds, as it does a large adsorbed molecule, far too high. The methods' agreement is therefore also counted without it. A value “on a cluster” is a hybrid's on the slab, corrected to the named method on a cluster that is cut from it, and so isn't independent of that hybrid's."], "members": [{"member": "VCl₄", "note": "Its own record lists a doubt. A deeper minimum, in which a bond had already parted, isn't counted.", "r²SCAN+rVV10": 1.02, "CCSD(T) on a cluster": 1.1, "HSE06-D3(BJ)": 1.03, "rev-vdW-DF2": 0.95, "RPBE": 1.31, "ωB97M-V on a cluster": 1.11}, {"member": "VOCl₃", "r²SCAN+rVV10": 0.66, "HSE06-D3(BJ)": 0.58, "rev-vdW-DF2": 0.51, "RPBE": 0.71, "ωB97M-V on a cluster": 0.59}], "agreement": {"margin": 0.03, "all methods but CCSD(T) on a cluster and RPBE and ωB97M-V on a cluster": {"on_each_member's_sign": {"agree": 2, "disagree": 0}, "on_each_pair's_order": {"agree": 1, "disagree": 0}}, "all methods": {"on_each_member's_sign": {"agree": 2, "disagree": 0}, "on_each_pair's_order": {"agree": 1, "disagree": 0}}, "HSE06-D3(BJ) against r²SCAN+rVV10": {"on_each_member's_sign": {"agree": 2, "disagree": 0}, "on_each_pair's_order": {"agree": 1, "disagree": 0}, "mean_difference": -0.035, "mean_absolute_difference_as_percent_of_the_mean_size": 5.4, "mean_absolute_difference_in_changes_between_members_as_percent_of_their_mean_size": 25.0}, "rev-vdW-DF2 against r²SCAN+rVV10": {"on_each_member's_sign": {"agree": 2, "disagree": 0}, "on_each_pair's_order": {"agree": 1, "disagree": 0}, "mean_difference": -0.11, "mean_absolute_difference_as_percent_of_the_mean_size": 13.1, "mean_absolute_difference_in_changes_between_members_as_percent_of_their_mean_size": 22.2}, "RPBE against r²SCAN+rVV10": {"on_each_member's_sign": {"agree": 2, "disagree": 0}, "on_each_pair's_order": {"agree": 1, "disagree": 0}, "mean_difference": 0.17, "mean_absolute_difference_as_percent_of_the_mean_size": 20.2, "mean_absolute_difference_in_changes_between_members_as_percent_of_their_mean_size": 66.7}, "ωB97M-V on a cluster against r²SCAN+rVV10": {"on_each_member's_sign": {"agree": 2, "disagree": 0}, "on_each_pair's_order": {"agree": 1, "disagree": 0}, "mean_difference": 0.01, "mean_absolute_difference_as_percent_of_the_mean_size": 9.5, "mean_absolute_difference_in_changes_between_members_as_percent_of_their_mean_size": 44.4}}}, {"quantity": "the saddle's energy from the gas, in eV", "methods_and_checks": ["Plane-wave PAW DFT on slabs in the DFT code, with no zero-point terms. A learned potential proposed the structures, r²SCAN+rVV10 converged them, and any other method is a single point on those. This sort of step missed our check against measurements. Against 4 measured apparent activation energies, of silanes with silica's OH and of water with Al–CH₃, with zero-point terms added, r²SCAN+rVV10 was off by 0.27 eV on average (31% of their mean size), and too low in 2. On the same structures the error was 0.26 eV (30%) in HSE06-D3(BJ), 0.28 eV (33%) in rev-vdW-DF2, 0.48 eV (56%) in RPBE. Of 5 differences over 0.3 eV between those cases, r²SCAN+rVV10 had the right sign in 3, and was off by 0.45 eV (55%) on average. One reference was measured in supercritical CO₂, and one is our slope through two measured rates. No barrier of a metal precursor, or on a nitride, was checked. As a rough test of energies, one molecule's ligand exchanges in r²SCAN+rVV10 released this share of a whole cycle's measured heat, which includes the film's condensation: 72% for Al₂O₃. RPBE has no dispersion term, so can put a state that dispersion binds, as it does a large adsorbed molecule, far too high. The methods' agreement is therefore also counted without it. A value “on a cluster” is a hybrid's on the slab, corrected to the named method on a cluster that is cut from it, and so isn't independent of that hybrid's."], "members": [{"member": "VCl₄", "note": "Its own record lists a doubt. A deeper minimum, in which a bond had already parted, isn't counted.", "r²SCAN+rVV10": 0.01, "HSE06-D3(BJ)": -0.13, "rev-vdW-DF2": 0.14, "RPBE": 1.31, "ωB97M-V on a cluster": -0.02}, {"member": "VOCl₃", "r²SCAN+rVV10": -0.55, "HSE06-D3(BJ)": -0.69, "rev-vdW-DF2": -0.39, "RPBE": 0.71, "ωB97M-V on a cluster": -0.52}], "agreement": {"margin": 0.03, "all methods but RPBE and ωB97M-V on a cluster": {"on_each_member's_sign": {"agree": 1, "disagree": 1}, "on_each_pair's_order": {"agree": 1, "disagree": 0}}, "all methods": {"on_each_member's_sign": {"agree": 0, "disagree": 2}, "on_each_pair's_order": {"agree": 1, "disagree": 0}}, "HSE06-D3(BJ) against r²SCAN+rVV10": {"on_each_member's_sign": {"agree": 1, "disagree": 0, "too_close_to_tell": 1}, "on_each_pair's_order": {"agree": 1, "disagree": 0}, "mean_difference": -0.14, "mean_absolute_difference_as_percent_of_the_mean_size": 50.0, "mean_absolute_difference_in_changes_between_members_as_percent_of_their_mean_size": 0.0}, "rev-vdW-DF2 against r²SCAN+rVV10": {"on_each_member's_sign": {"agree": 1, "disagree": 0, "too_close_to_tell": 1}, "on_each_pair's_order": {"agree": 1, "disagree": 0}, "mean_difference": 0.145, "mean_absolute_difference_as_percent_of_the_mean_size": 51.8, "mean_absolute_difference_in_changes_between_members_as_percent_of_their_mean_size": 5.4}, "RPBE against r²SCAN+rVV10": {"on_each_member's_sign": {"agree": 0, "disagree": 1, "too_close_to_tell": 1}, "on_each_pair's_order": {"agree": 1, "disagree": 0}, "mean_difference": 1.28, "mean_absolute_difference_as_percent_of_the_mean_size": 457.1, "mean_absolute_difference_in_changes_between_members_as_percent_of_their_mean_size": 7.1}, "ωB97M-V on a cluster against r²SCAN+rVV10": {"on_each_member's_sign": {"agree": 1, "disagree": 0, "too_close_to_tell": 1}, "on_each_pair's_order": {"agree": 1, "disagree": 0}, "mean_difference": 0.0, "mean_absolute_difference_as_percent_of_the_mean_size": 10.7, "mean_absolute_difference_in_changes_between_members_as_percent_of_their_mean_size": 10.7}}}, {"quantity": "the adsorption energy, in eV", "methods_and_checks": ["Plane-wave PAW DFT on slabs in the DFT code, with no zero-point terms. A learned potential proposed the structures, r²SCAN+rVV10 converged them, and any other method is a single point on those. This sort of step missed our check against measurements. Against 4 measured apparent activation energies, of silanes with silica's OH and of water with Al–CH₃, with zero-point terms added, r²SCAN+rVV10 was off by 0.27 eV on average (31% of their mean size), and too low in 2. On the same structures the error was 0.26 eV (30%) in HSE06-D3(BJ), 0.28 eV (33%) in rev-vdW-DF2, 0.48 eV (56%) in RPBE. Of 5 differences over 0.3 eV between those cases, r²SCAN+rVV10 had the right sign in 3, and was off by 0.45 eV (55%) on average. One reference was measured in supercritical CO₂, and one is our slope through two measured rates. No barrier of a metal precursor, or on a nitride, was checked. As a rough test of energies, one molecule's ligand exchanges in r²SCAN+rVV10 released this share of a whole cycle's measured heat, which includes the film's condensation: 72% for Al₂O₃. RPBE has no dispersion term, so can put a state that dispersion binds, as it does a large adsorbed molecule, far too high. The methods' agreement is therefore also counted without it. A value “on a cluster” is a hybrid's on the slab, corrected to the named method on a cluster that is cut from it, and so isn't independent of that hybrid's."], "members": [{"member": "VCl₄", "note": "Its own record lists a doubt. A deeper minimum, in which a bond had already parted, isn't counted.", "r²SCAN+rVV10": -1.01, "HSE06-D3(BJ)": -1.16, "rev-vdW-DF2": -0.81, "RPBE": 0.25, "ωB97M-V on a cluster": -1.13}, {"member": "VOCl₃", "r²SCAN+rVV10": -1.04, "HSE06-D3(BJ)": -1.17, "rev-vdW-DF2": -0.86, "RPBE": 0.13, "ωB97M-V on a cluster": -1.11}], "agreement": {"margin": 0.03, "all methods but RPBE and ωB97M-V on a cluster": {"on_each_member's_sign": {"agree": 2, "disagree": 0}, "on_each_pair's_order": {"agree": 0, "disagree": 0, "too_close_to_tell": 1}}, "all methods": {"on_each_member's_sign": {"agree": 0, "disagree": 2}, "on_each_pair's_order": {"agree": 0, "disagree": 0, "too_close_to_tell": 1}}, "HSE06-D3(BJ) against r²SCAN+rVV10": {"on_each_member's_sign": {"agree": 2, "disagree": 0}, "on_each_pair's_order": {"agree": 0, "disagree": 0, "too_close_to_tell": 1}, "mean_difference": -0.14, "mean_absolute_difference_as_percent_of_the_mean_size": 13.7, "mean_absolute_difference_in_changes_between_members_as_percent_of_their_mean_size": 66.7}, "rev-vdW-DF2 against r²SCAN+rVV10": {"on_each_member's_sign": {"agree": 2, "disagree": 0}, "on_each_pair's_order": {"agree": 0, "disagree": 0, "too_close_to_tell": 1}, "mean_difference": 0.19, "mean_absolute_difference_as_percent_of_the_mean_size": 18.5, "mean_absolute_difference_in_changes_between_members_as_percent_of_their_mean_size": 66.7}, "RPBE against r²SCAN+rVV10": {"on_each_member's_sign": {"agree": 0, "disagree": 2}, "on_each_pair's_order": {"agree": 0, "disagree": 0, "too_close_to_tell": 1}, "mean_difference": 1.21, "mean_absolute_difference_as_percent_of_the_mean_size": 118.5, "mean_absolute_difference_in_changes_between_members_as_percent_of_their_mean_size": 300.0}, "ωB97M-V on a cluster against r²SCAN+rVV10": {"on_each_member's_sign": {"agree": 2, "disagree": 0}, "on_each_pair's_order": {"agree": 0, "disagree": 0, "too_close_to_tell": 1}, "mean_difference": -0.095, "mean_absolute_difference_as_percent_of_the_mean_size": 9.3, "mean_absolute_difference_in_changes_between_members_as_percent_of_their_mean_size": 166.7}}}, {"quantity": "the reaction energy, in eV", "methods_and_checks": ["Plane-wave PAW DFT on slabs in the DFT code, with no zero-point terms. A learned potential proposed the structures, r²SCAN+rVV10 converged them, and any other method is a single point on those. This sort of step missed our check against measurements. Against 4 measured apparent activation energies, of silanes with silica's OH and of water with Al–CH₃, with zero-point terms added, r²SCAN+rVV10 was off by 0.27 eV on average (31% of their mean size), and too low in 2. On the same structures the error was 0.26 eV (30%) in HSE06-D3(BJ), 0.28 eV (33%) in rev-vdW-DF2, 0.48 eV (56%) in RPBE. Of 5 differences over 0.3 eV between those cases, r²SCAN+rVV10 had the right sign in 3, and was off by 0.45 eV (55%) on average. One reference was measured in supercritical CO₂, and one is our slope through two measured rates. No barrier of a metal precursor, or on a nitride, was checked. As a rough test of energies, one molecule's ligand exchanges in r²SCAN+rVV10 released this share of a whole cycle's measured heat, which includes the film's condensation: 72% for Al₂O₃. RPBE has no dispersion term, so can put a state that dispersion binds, as it does a large adsorbed molecule, far too high. The methods' agreement is therefore also counted without it. A value “on a cluster” is a hybrid's on the slab, corrected to the named method on a cluster that is cut from it, and so isn't independent of that hybrid's."], "members": [{"member": "VCl₄", "note": "Its own record lists a doubt. A deeper minimum, in which a bond had already parted, isn't counted.", "r²SCAN+rVV10": -0.27, "HSE06-D3(BJ)": -0.52, "rev-vdW-DF2": -0.22, "RPBE": 0.36, "ωB97M-V on a cluster": -0.53}, {"member": "VOCl₃", "r²SCAN+rVV10": -0.38, "HSE06-D3(BJ)": -0.58, "rev-vdW-DF2": -0.35, "RPBE": 0.13, "ωB97M-V on a cluster": -0.53}], "agreement": {"margin": 0.03, "all methods but RPBE and ωB97M-V on a cluster": {"on_each_member's_sign": {"agree": 2, "disagree": 0}, "on_each_pair's_order": {"agree": 1, "disagree": 0}}, "all methods": {"on_each_member's_sign": {"agree": 0, "disagree": 2}, "on_each_pair's_order": {"agree": 0, "disagree": 0, "too_close_to_tell": 1}}, "HSE06-D3(BJ) against r²SCAN+rVV10": {"on_each_member's_sign": {"agree": 2, "disagree": 0}, "on_each_pair's_order": {"agree": 1, "disagree": 0}, "mean_difference": -0.225, "mean_absolute_difference_as_percent_of_the_mean_size": 69.2, "mean_absolute_difference_in_changes_between_members_as_percent_of_their_mean_size": 45.5}, "rev-vdW-DF2 against r²SCAN+rVV10": {"on_each_member's_sign": {"agree": 2, "disagree": 0}, "on_each_pair's_order": {"agree": 1, "disagree": 0}, "mean_difference": 0.04, "mean_absolute_difference_as_percent_of_the_mean_size": 12.3, "mean_absolute_difference_in_changes_between_members_as_percent_of_their_mean_size": 18.2}, "RPBE against r²SCAN+rVV10": {"on_each_member's_sign": {"agree": 0, "disagree": 2}, "on_each_pair's_order": {"agree": 1, "disagree": 0}, "mean_difference": 0.57, "mean_absolute_difference_as_percent_of_the_mean_size": 175.4, "mean_absolute_difference_in_changes_between_members_as_percent_of_their_mean_size": 109.1}, "ωB97M-V on a cluster against r²SCAN+rVV10": {"on_each_member's_sign": {"agree": 2, "disagree": 0}, "on_each_pair's_order": {"agree": 0, "disagree": 0, "too_close_to_tell": 1}, "mean_difference": -0.205, "mean_absolute_difference_as_percent_of_the_mean_size": 63.1, "mean_absolute_difference_in_changes_between_members_as_percent_of_their_mean_size": 100.0}}}]}